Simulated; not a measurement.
{"formula": "AgCrSe2", "space_group": "R-3m", "property": "magnetocrystalline anisotropy and orbital moments", "method": {"name": "r²SCAN with spin–orbit coupling, in the projected form, by second variation", "program": "dft", "known_error": "On insulators with first-row d³ or high-spin d⁵ ions in our tests, it missed the measured anisotropy by up to 0.35 meV per magnetic atom. On eight of those in the DFT code, second variation missed by up to 0.13 meV, which was half of that crystal's measured value, and gave the wrong sign for one with a tiny anisotropy. r²SCAN has no unique form for spins that can tilt. On 60 random magnets with small cells, in the DFT code but with older PAW data and coarser k-meshes, the spin–orbit part in its multicollinear form, which we trust less, differed from the projected form's by a median of 21%, and had the other sign for 6. In the projected form, second variation came within 10% of self-consistent runs for 56 of the 58 of those that had both."}, "notes": ["The anisotropy is for 0 K, and includes the dipolar energy. We haven't tested the orbital moments against measurements.", "The remaining notes are on the crystal's structure and ground state.", "The crystal lies 11 meV per atom above another structure of this formula, a measured one (COD 9012117) in space group R3m.", "r²SCAN can choose the wrong magnetic order, or give one to a crystal that really has none."], "caution": "Some of these results are doubtful; see the notes after them.", "values": {"anisotropy_constant_MJ_per_m3": -0.26, "anisotropy_energy_meV_per_magnetic_atom": -0.15, "easy_plane_at_right_angles_to": "c", "direction_is_clear_of_the_known_error": false, "orbital_moments_μB": {"spins along c": {"Cr": 0.01, "Se": 0.006}, "spins along a": {"Cr": -0.009, "Se": 0.003}}}, "structure": {"cell": {"a": 3.714, "c": 22.907}, "sites": [["Ag", "3a", 0, 0, 0], ["Cr", "3b", 0, 0, 0.5], ["Se", "6c", 0, 0, 0.1081]], "relaxed_in": "r²SCAN", "starting_structure": "a calculated one from the Alexandria database"}, "ground_state": {"method": "r²SCAN", "program": "dft", "energy_above_hull_meV_per_atom": 11, "magnetic_order": "antiferromagnetic"}, "notes_on_the_results": {"notes": ["In the calculated order, spins are parallel out to 7.43 Å, and opposed in all of the Cr–Cr pairs at 7.93 Å and in all at 8.76 Å. The real crystal's pattern can be another.", "Spin–orbit coupling is added to the collinear state by second variation. In r²SCAN the spin moments within atomic spheres are Cr ±2.88, Se ±0.08 μB. Without spin–orbit coupling, and on a rough k-mesh, the gap is about 0.9 eV.", "The spins come out lying in the plane at right angles to c. Along c they cost 0.146 meV per magnetic atom more, so K = −0.257 MJ/m³, to within about 0.001 from the k-points and their smearing. In our tests on insulators semilocal functionals have missed by as much as this K, so which direction is easiest is in some doubt.", "In meV per magnetic atom, the energy along a less that along c is made of −0.066 from spin–orbit coupling in second variation and −0.080 from the dipolar fields between the atoms (without a sample's shape). Half the change in each element's spin–orbit energy is Ag −0.006, Cr −0.131, Se +0.071. That splits what two elements cause together equally between them, and would add up to the first part if second order were exact.", "Orbital moments are means over a site's atoms, projected on orthogonalised (Löwdin) atomic orbitals, in second variation, and positive where parallel to the atom's spin.", "The dipolar part is summed over the spin density of the run without spin–orbit coupling. It leaves out each atom's field on itself, taking an atom to be all the points that lie nearest to it. With touching spheres as the atoms, it would be −0.079 meV per magnetic atom, in place of −0.080.", "In its projected form, r²SCAN sees the spin density only along the direction that is being tested, so a tilt of the spins away from that direction has no exchange field.", "The finest k-mesh has 800 points, with a smearing of 0.05 eV. The directions are compared by their free energies at that smearing. The PAW data and the cutoff, of 528 eV, are the defaults of the DFT code.", "The remaining notes are on the crystal's structure and ground state.", "Without a U, the gap in r²SCAN of a compound with moments on an open d shell can be several times too narrow."]}, "run_times": {"this_property": ["r²SCAN single point (8 atoms, 100 k-points, spin-polarised): 19 s on 4 vCPUs (Intel Xeon).", "NumPy and SciPy, dipolar sum over the spin density: 5 s on 4 vCPUs (Intel Xeon).", "r²SCAN single point with force-theorem magnetic anisotropy, continued from the converged state, 2 runs (8 atoms, 100 k-points, spin-polarised): 35 s and 98 s (800-point k-mesh for the non-self-consistent bands) on 4 vCPUs (Intel Xeon).", "Together these used 10 vCPU-minutes."]}}